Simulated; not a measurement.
{"formula": "CaPdP2O7", "space_group": "Imma", "property": "point defect", "of": {"defect": "F on O's site", "site": ["O", "8h", 0, 0.0574, 0.7031]}, "method": {"name": "r²SCAN supercell at one k-point, searched from several starting structures in PBEsol, corrected for its size, and set against HSE06's band edges", "program": "VASP 6.6.1, with our DFT code for the band edges and the permittivity, and pydefect 0.10.1 for the correction"}, "notes": ["Charges from +1 to −1 were calculated, in a supercell of 110 atoms whose images lie 11.5 Å apart. There, at one mean-value k-point, away from Γ, VASP relaxed twelve defect structures with PBEsol, and then, with r²SCAN, the best at each charge that the defect held. A relaxation stops, often at its first step in the second functional, once it is predicted to gain under 4 meV more in the first or 8 meV in the second, and that gain is counted. One that runs out of steps may have up to 50 meV left. The size correction (after Kumagai and Oba) uses a static permittivity of 6.6 to 15.7 by axis. Of three sites it is on the one that is lowest at a charge of +1, by 0.45 and 1.12 eV in PBEsol. Its other charges were started only there, and on another site its levels may differ.", "F₂ and O₂ are taken as no richer than at 1000 K and 1 bar, and all else is at 0 K.", "Only the nearest neighbours are listed, so longer bonds may be left out."], "caution": "Some of these results are doubtful; see the notes after them.", "structure": {"cell": {"a": 5.873, "b": 12.963, "c": 7.26}, "sites": [["Ca", "4a", 0, 0, 0], ["Pd", "4c", 0.25, 0.25, 0.25], ["P", "8h", 0, 0.1398, 0.5616], ["O", "4e", 0, 0.25, 0.6632], ["O", "8h", 0, 0.0574, 0.7031], ["O", "16j", 0.2192, 0.1374, 0.4434]], "relaxed_in": "r²SCAN", "starting_structure": "a calculated one from the Materials Cloud three-dimensional crystals database, as copied in the data set Massive Atomic Diversity"}, "values": {"host_band_gap_eV": 2.37, "stable_charges": [1, 0], "transition_levels": [{"charges": "+1/0", "above_valence_band_eV": 1.2, "below_conduction_band_eV": 1.17}], "formation_energy_with_fermi_level_at_valence_band_top_eV": {"+1": 0.34, "0": 1.54}, "formation_energy_with_fermi_level_in_mid_gap_eV": 1.53, "growth_for_these_energies": {"favours_the_defect": "most", "chemical_potentials_from_elements_at_0_K_eV": {"F": -2.6, "O": -1.32}, "in_equilibrium_with": ["elemental Pd", "solid CaP₂O₆", "solid CaP₂O₄F₄ from our own calculations"]}, "unpaired_electrons": {"+1": 0, "0": 1}}, "ground_state": {"method": "r²SCAN", "program": "our DFT code", "energy_above_hull_meV_per_atom": 0, "magnetic_order": "none"}, "notes_on_the_results": {"notes": ["Aligned by the mean electrostatic potential, HSE06's valence-band top lies 0.99 eV below r²SCAN's, and its conduction-band bottom 0.66 eV above r²SCAN's, whose gap is 0.72 eV with the supercell's settings. Unless it is said below, a deep level stays put while those edges move, so its depth changes by that edge's shift.", "At a charge of +1, it has 1 P at 1.55 Å and 1 Ca at 2.46 Å, where O had 1 P at 1.48 Å and 1 Ca at 2.28 Å. At a charge of 0, with one unpaired electron and 79% of the atoms' spin on two Pd, it has 1 P at 1.57 Å and 1 Ca at 2.35 Å, where O had 1 P at 1.48 Å and 1 Ca at 2.28 Å.", "At a charge of 0 the defect can capture a hole from the valence-band top, which frees 1.20 eV. Its luminescence isn't settled, since with the atoms held the charge of +1 didn't stay on the defect, so these numbers are only for information. The atoms then move, by 1.8 amu^½ Å in mass-weighted distance, and give 0.66 eV to phonons, so the emission peaks at 0.54 eV. Of that relaxation, 0.24 eV is the correction for the cell's size, mostly for the ions' polarisation beyond it. The motion and its forces are only those within the cell. By the forces that set off that motion, the phonons' mean energy is 58 meV, and so the Huang–Rhys factor is 12. That makes the band 0.46 eV wide at half its height in the cold, and 0.51 eV at 300 K. The two states' parabolas cross 0.11 eV up, which is the classical barrier to capture without light. Any error in HSE06's gap passes into these energies.", "At a charge of −1 the extra electrons spread widely from each of the search's usual starting structures that settled in PBEsol, whose conduction band lies too low. So three distorted starting structures were relaxed again at a k-point where that band lies 0.10 eV higher. The lowest structure that kept those electrons localised was relaxed in r²SCAN at the usual k-point, and kept them there too.", "With the Fermi level at the valence-band top, the formation energy is 4.92 eV at a charge of −1. By these runs that charge is never stable, and in a larger cell the defect may not keep it.", "The remaining notes are on the crystal's structure and ground state.", "In our tests on compounds of Rh, Ir, Pd, Pt or Au with oxygen or a halogen, so narrow a gap in r²SCAN was typically 45 to 65% narrower than HSE06's, which may itself be too wide."], "on_the_method": {"known_error": "Twenty donors' levels were 0.15 eV from measured ones on average, but the seven deeper than 0.1 eV were 0.4 off and the worst 1.4; formation energies were 0.5 eV off for Schottky and Frenkel pairs, nearly all in halides, and a like calculation of neutral oxygen vacancies was 0.8 eV off."}}, "run_times": {"this_property": ["Our DFT code, r²SCAN single point (22 atoms, 32 k-points): 9 s on 4 vCPUs (AMD EPYC).", "Our DFT code, HSE06 single point with band energies (22 atoms, 75 k-points, bands at 2 k-points): 2.6 min on 16 vCPUs (AMD EPYC).", "Our DFT code, r²SCAN single point with band energies (22 atoms, 75 k-points, bands at 4 k-points): 14 s on 4 vCPUs (AMD EPYC).", "Our DFT code, r²SCAN DFPT Γ-point phonons, permittivity and Born charges with their ground state (22 atoms, 135 k-points, further k-points of its own for the field's response): 3.1 min on 16 vCPUs (AMD EPYC).", "pydefect, finite-size charge corrections, 14 runs: 2 to 3 s each on 4 vCPUs, summing to 35 s.", "Its runs, timed or not, include those on the perfect crystal, and any on an element, but not those behind its hull of competing phases."]}}